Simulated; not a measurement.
{"material": "amorphous SiO₂/largely crystalline HfO₂ with an oxide layer of 75% Ga and 25% Nb", "family": "dipole layers between amorphous silica and largely crystalline hafnia", "design": {"dopant": "Nb", "codopant": "Ga", "share": 75}, "added_cations_1e14_per_cm2": {"Ga": 5.44, "Nb": 1.81}, "method": "Learned potentials made this structure. NEP89 quenched the two films, and PET-MAD relaxed them, and then, with every mass set to 25 u, melted the middle of the stack at 5000 K, held it at 3200 K for 4.5 ps, cooled it to 1400 K in 9 ps and then to 100 K, and relaxed it. r²SCAN at 500 eV (PAW, Γ point, dipole correction) then relaxed it for up to 12 steps, towards 0.12 eV/Å. Atoms tagged 0 stayed where the potentials put them, and those tagged 2 moved as one body. The undoped stacks' and crystalline oxides' values were calculated beforehand in the DFT code, with the same PAW files. A threshold shift is the vacuum step of a blank, which is the same stack with a layer of HfO₂, less this stack's.", "check_against_measurements": "This method missed its check: for six elements, differences between mean shifts were 0.32 V off, where 0.25 was allowed and predicting no change gives 0.44. That supports a large change's direction, and not its size. The other quantities are unchecked. No measured shift was compared for Ga. No measured shift was compared for Nb.", "limits": "There is no silicon channel, gate metal or fixed charge, and the layer was put at the interface by hand. The potentials have no explicit long-range electrostatics. PET-MAD's energies favour large dipoles more than r²SCAN's do, so it probably exaggerates differences between layers. The slab's free faces can set its gap. The melt's height is fixed by an assumed volume for each oxide, which the added thickness mostly repeats.", "note": "This is one small glass. Its step scatters from glass to glass by 0.6 to 1.2 V, depending on the layer, so only the mean of many is a prediction. A state's shares are as the DFT code divides it among the atoms, and another division would give other shares.", "zero_of_the_shifts": "The blank only adds HfO₂ to HfO₂, which should shift nothing, yet its vacuum step lies 0.26 ± 0.05 V from that of the stack with no layer, for an unknown cause. So the zero of these shifts is unsure by about that much, and those from the blank were mostly more negative than the measured ones.", "threshold_shift_of_all_cells_V": {"mean": 0.107, "standard_error": 0.062, "cells": 126, "mean_from_the_stack_with_no_layer": 0.369}, "r2SCAN": {"vacuum_step_hafnia_less_silica_eV": -1.587, "slab_gap_eV": 3.889, "highest_filled_state_shares": {"O": 0.94, "Si": 0.0, "Hf": 0.01, "Nb": 0.0, "Ga": 0.05}, "lowest_empty_state_shares": {"O": 0.35, "Si": 0.0, "Hf": 0.06, "Nb": 0.52, "Ga": 0.07}, "threshold_shift_V": 0.068, "largest_force_left_eV_per_angstrom": 0.096, "dopants": {"Ga": {"effective_coordination_number": 4.07, "oxygen_bond_angstrom": 1.867, "share_of_its_oxygens_on_Si": 0.2, "share_of_its_oxygens_on_Hf": 0.55}, "Nb": {"effective_coordination_number": 4.59, "oxygen_bond_angstrom": 1.921, "share_of_its_oxygens_on_Si": 0.4, "share_of_its_oxygens_on_Hf": 0.3}}, "Si_O_Si_bridges": 46, "oxygens_on_one_Si": 5, "O_O_bonds": 0}, "structure_from_the_learned_potentials": {"cell_angstrom": [10.5, 10.5, 29.0], "elements": "O Si O Si O O O Si O O Si Si O O Si Si O Si O Si O O O O O O Si O O Si Si O Si O O O O O O O O O Si O Si Si Si Si O O O O O O O O Si Si O O O O Si Si O O Si O O O O Si O O Hf O Hf O O O O O O O Hf Hf O Hf O O O O O O O O O O O Hf O Hf O O O Hf Hf O Hf O Hf O O O O Hf O O O O O Hf Hf Hf O Hf O Hf O O O O O Hf Hf O Hf Hf Hf O Hf O Hf O O O O Nb O O Ga Nb O Ga Ga O O Ga O O O Ga O O Ga O", "tags": "1001101011100111000101100011100111001000000110010111100010001011001111101211211111111112221221112222222121112221222121212221111122212112222111221111111111111111111111", "positions_angstrom": [[6.051, 8.374, 13.502], [8.084, 5.656, 6.568], [2.458, 1.23, 7.764], [1.414, 2.324, 11.045], [4.128, 6.168, 9.893], [4.621, 7.228, 5.473], [2.171, 3.163, 9.85], [8.967, 0.831, 7.152], [4.03, 7.326, 12.2], [5.864, 8.405, 10.662], [3.536, 3.685, 12.533], [7.81, 8.662, 6.77], [7.625, 8.585, 8.403], [8.631, 6.81, 10.557], [3.175, 6.391, 11.194], [6.635, 9.256, 9.533], [8.011, 5.58, 8.196], [2.859, 3.557, 5.735], [8.404, 7.239, 6.241], [8.176, 6.732, 12.099], [5.014, 1.647, 7.211], [6.981, 5.076, 15.12], [8.8, 4.94, 12.317], [6.356, 9.006, 6.138], [0.539, 3.223, 7.933], [4.599, 8.04, 7.936], [6.086, 2.43, 11.254], [9.345, 4.322, 9.888], [8.586, 6.849, 13.722], [5.016, 5.669, 5.887], [3.93, 6.607, 8.363], [8.254, 8.546, 12.274], [1.236, 7.384, 9.192], [2.819, 5.007, 11.91], [9.648, 1.973, 6.204], [4.716, 5.544, 7.465], [1.303, 0.891, 10.283], [10.43, 6.488, 8.92], [6.643, 5.344, 5.803], [5.637, 10.237, 8.726], [2.336, 6.854, 8.12], [2.965, 3.714, 7.346], [6.07, 1.26, 8.358], [7.655, 2.89, 11.329], [5.604, 7.669, 12.114], [10.417, 3.417, 6.414], [4.815, 8.59, 6.407], [8.604, 9.973, 11.554], [9.85, 0.458, 8.447], [10.039, 9.8, 10.921], [8.494, 0.602, 12.703], [2.46, 2.458, 12.274], [1.808, 7.111, 10.696], [3.967, 4.629, 5.14], [7.546, 1.38, 7.71], [0.984, 8.976, 9.012], [7.142, 1.128, 13.494], [3.644, 0.997, 6.622], [3.87, 9.921, 6.192], [9.304, 4.615, 6.183], [4.947, 3.467, 11.73], [1.226, 3.705, 5.431], [9.07, 5.814, 9.372], [9.069, 3.654, 11.305], [8.76, 9.914, 6.364], [3.258, 1.998, 5.375], [0.302, 10.312, 9.596], [7.261, 2.576, 14.179], [5.835, 2.143, 9.685], [6.586, 6.364, 12.054], [7.584, 10.288, 10.359], [2.073, 2.758, 8.299], [6.94, 5.009, 17.971], [3.228, 8.998, 22.038], [8.437, 8.877, 18.531], [8.547, 7.616, 20.198], [1.476, 7.884, 22.324], [1.5, 5.088, 19.979], [6.874, 7.472, 18.353], [1.716, 3.526, 16.385], [6.986, 0.009, 14.669], [1.441, 2.307, 20.201], [8.488, 10.305, 19.972], [3.386, 4.437, 18.415], [3.346, 6.011, 19.785], [3.242, 0.846, 19.757], [4.986, 7.616, 16.664], [10.227, 10.471, 23.426], [8.475, 4.068, 23.852], [4.974, 4.068, 23.86], [5.08, 3.442, 16.605], [8.478, 1.262, 23.801], [1.478, 9.322, 23.85], [5.189, 4.976, 19.934], [10.316, 2.312, 18.088], [4.783, 2.283, 20.074], [10.226, 8.998, 22.037], [8.475, 9.32, 23.852], [4.976, 6.511, 23.803], [3.228, 5.218, 23.428], [10.223, 1.221, 21.842], [3.228, 10.467, 23.429], [1.473, 6.512, 23.795], [1.375, 10.262, 19.65], [1.472, 1.264, 23.799], [5.018, 8.655, 18.439], [10.188, 0.965, 19.651], [10.247, 7.684, 18.199], [6.726, 10.469, 23.429], [3.229, 3.748, 22.038], [8.474, 2.633, 22.326], [1.379, 7.614, 20.225], [6.722, 3.749, 22.039], [3.228, 1.221, 21.846], [4.977, 9.319, 23.856], [1.559, 8.656, 18.417], [6.721, 6.472, 21.847], [8.431, 3.173, 16.539], [6.724, 9.0, 22.036], [3.099, 7.382, 18.36], [10.226, 6.47, 21.842], [8.475, 7.884, 22.326], [6.725, 5.217, 23.43], [1.565, 3.581, 18.572], [0.019, 1.46, 15.268], [10.288, 6.242, 19.708], [10.071, 4.32, 14.713], [6.5, 6.472, 16.562], [1.479, 4.07, 23.852], [3.227, 6.472, 21.845], [4.98, 1.262, 23.805], [6.706, 2.455, 18.469], [8.478, 6.509, 23.796], [8.497, 3.616, 18.57], [6.829, 6.122, 19.838], [10.227, 3.746, 22.037], [4.976, 7.881, 22.328], [1.478, 2.632, 22.325], [10.227, 5.218, 23.426], [2.773, 1.837, 18.052], [6.636, 0.876, 19.722], [3.501, 1.294, 15.297], [4.975, 2.631, 22.329], [6.725, 1.223, 21.845], [3.802, 3.943, 14.084], [8.548, 5.06, 20.026], [8.616, 2.337, 20.165], [10.365, 3.083, 16.034], [6.672, 9.956, 18.179], [5.007, 7.513, 20.153], [8.535, 5.059, 14.17], [7.802, 8.783, 14.396], [3.451, 9.908, 18.075], [3.484, 3.072, 15.615], [5.096, 3.554, 18.601], [4.957, 10.241, 20.015], [1.495, 9.685, 16.52], [2.822, 0.482, 16.679], [10.281, 4.758, 18.11], [10.415, 2.774, 11.576], [6.003, 1.183, 12.319], [6.71, 3.305, 15.756], [9.692, 10.278, 17.744], [7.79, 7.91, 16.059], [10.347, 10.267, 15.995], [9.545, 9.351, 14.679]]}, "structure_after_r2SCAN": {"cell_angstrom": [10.5, 10.5, 29.0], "elements": "O Si O Si O O O Si O O Si Si O O Si Si O Si O Si O O O O O O Si O O Si Si O Si O O O O O O O O O Si O Si Si Si Si O O O O O O O O Si Si O O O O Si Si O O Si O O O O Si O O Hf O Hf O O O O O O O Hf Hf O Hf O O O O O O O O O O O Hf O Hf O O O Hf Hf O Hf O Hf O O O O Hf O O O O O Hf Hf Hf O Hf O Hf O O O O O Hf Hf O Hf Hf Hf O Hf O Hf O O O O Nb O O Ga Nb O Ga Ga O O Ga O O O Ga O O Ga O", "tags": "1001101011100111000101100011100111001000000110010111100010001011001111101211211111111112221221112222222121112221222121212221111122212112222111221111111111111111111111", "positions_angstrom": [[6.028, 8.28, 13.486], [8.084, 5.656, 6.568], [2.458, 1.23, 7.764], [1.414, 2.281, 11.041], [4.097, 6.107, 9.885], [4.621, 7.228, 5.473], [2.17, 3.132, 9.858], [8.967, 0.831, 7.152], [4.013, 7.271, 12.186], [5.84, 8.337, 10.63], [3.533, 3.575, 12.612], [7.81, 8.662, 6.77], [7.625, 8.585, 8.403], [8.649, 6.728, 10.618], [3.163, 6.307, 11.206], [6.619, 9.232, 9.536], [8.011, 5.58, 8.196], [2.859, 3.557, 5.735], [8.404, 7.239, 6.241], [8.154, 6.623, 12.154], [5.014, 1.647, 7.211], [6.929, 4.826, 15.254], [8.791, 4.846, 12.359], [6.356, 9.006, 6.138], [0.539, 3.223, 7.933], [4.599, 8.04, 7.936], [6.092, 2.347, 11.3], [9.316, 4.287, 9.888], [8.445, 6.658, 13.819], [5.016, 5.669, 5.887], [3.93, 6.607, 8.363], [8.301, 8.414, 12.366], [1.239, 7.377, 9.2], [2.871, 4.941, 12.002], [9.648, 1.973, 6.204], [4.716, 5.544, 7.465], [1.278, 0.852, 10.292], [10.43, 6.488, 8.92], [6.643, 5.344, 5.803], [5.637, 10.237, 8.726], [2.336, 6.854, 8.12], [2.965, 3.714, 7.346], [6.07, 1.26, 8.358], [7.664, 2.805, 11.364], [5.585, 7.598, 12.082], [10.417, 3.417, 6.414], [4.815, 8.59, 6.407], [8.606, 9.845, 11.619], [9.85, 0.458, 8.447], [10.02, 9.729, 10.922], [8.506, 0.476, 12.769], [2.453, 2.377, 12.271], [1.794, 7.029, 10.7], [3.967, 4.629, 5.14], [7.546, 1.38, 7.71], [0.984, 8.976, 9.012], [7.142, 0.981, 13.541], [3.644, 0.997, 6.622], [3.87, 9.921, 6.192], [9.304, 4.615, 6.183], [4.958, 3.372, 11.828], [1.226, 3.705, 5.431], [9.076, 5.793, 9.382], [9.06, 3.595, 11.298], [8.76, 9.914, 6.364], [3.258, 1.998, 5.375], [0.271, 10.287, 9.606], [7.251, 2.423, 14.253], [5.841, 2.106, 9.718], [6.557, 6.286, 12.022], [7.565, 10.189, 10.443], [2.073, 2.758, 8.299], [6.915, 4.666, 18.125], [3.151, 8.499, 22.244], [8.359, 8.496, 18.755], [8.471, 7.164, 20.397], [1.399, 7.384, 22.53], [1.413, 4.65, 20.151], [6.807, 7.111, 18.546], [1.647, 3.231, 16.57], [6.945, -0.142, 14.703], [1.368, 1.857, 20.4], [8.411, 9.866, 20.211], [3.314, 4.018, 18.612], [3.271, 5.576, 19.983], [3.155, 0.415, 19.952], [4.892, 7.215, 16.874], [10.15, 9.972, 23.632], [8.398, 3.569, 24.059], [4.897, 3.568, 24.066], [5.016, 3.079, 16.724], [8.401, 0.763, 24.008], [1.401, 8.823, 24.056], [5.136, 4.536, 20.098], [10.221, 1.937, 18.301], [4.693, 1.839, 20.267], [10.149, 8.499, 22.243], [8.398, 8.821, 24.058], [4.899, 6.012, 24.009], [3.151, 4.719, 23.635], [10.146, 0.722, 22.048], [3.151, 9.968, 23.635], [1.396, 6.013, 24.001], [1.287, 9.825, 19.832], [1.395, 0.764, 24.005], [4.934, 8.252, 18.659], [10.103, 0.555, 19.84], [10.159, 7.301, 18.402], [6.649, 9.97, 23.635], [3.152, 3.249, 22.244], [8.398, 2.133, 22.533], [1.298, 7.162, 20.416], [6.645, 3.25, 22.245], [3.151, 0.722, 22.053], [4.9, 8.82, 24.062], [1.482, 8.243, 18.599], [6.644, 5.973, 22.053], [8.328, 2.838, 16.723], [6.647, 8.501, 22.243], [3.036, 6.988, 18.593], [10.149, 5.971, 22.048], [8.398, 7.384, 22.532], [6.648, 4.718, 23.637], [1.484, 3.152, 18.755], [-0.079, 1.209, 15.538], [10.204, 5.816, 19.891], [9.918, 4.05, 14.852], [6.46, 6.174, 16.73], [1.402, 3.571, 24.058], [3.15, 5.972, 22.051], [4.903, 0.763, 24.011], [6.609, 2.076, 18.687], [8.4, 6.01, 24.002], [8.403, 3.196, 18.766], [6.76, 5.707, 20.012], [10.15, 3.247, 22.243], [4.899, 7.382, 22.534], [1.401, 2.133, 22.531], [10.15, 4.719, 23.632], [2.696, 1.439, 18.251], [6.549, 0.463, 19.924], [3.331, 0.979, 15.459], [4.898, 2.132, 22.535], [6.648, 0.724, 22.051], [3.727, 3.677, 14.198], [8.475, 4.616, 20.222], [8.514, 1.882, 20.358], [10.263, 2.875, 16.218], [6.585, 9.579, 18.398], [4.948, 7.06, 20.356], [8.431, 4.835, 14.205], [7.714, 8.588, 14.5], [3.382, 9.514, 18.241], [3.391, 2.761, 15.718], [5.002, 3.129, 18.762], [4.865, 9.8, 20.23], [1.371, 9.349, 16.746], [2.729, 0.124, 16.859], [10.194, 4.365, 18.248], [10.42, 2.746, 11.562], [6.019, 1.085, 12.35], [6.659, 3.048, 15.869], [9.562, 9.928, 17.949], [7.617, 7.7, 16.16], [10.245, 9.998, 16.21], [9.45, 9.148, 14.843]]}, "run_times": ["melt and quench of 2 cells with the learned potential PET-MAD, 64 runs (166 atoms): 2,062 to 4,913 s each on 4 vCPUs (AMD EPYC, Intel Xeon).", "r²SCAN relaxation, 128 runs (166 atoms): 105 to 1,262 s each on 16 vCPUs (AMD EPYC, Intel Xeon).", "HSE06 single point, 4 runs (166 atoms): 441 to 734 s each on 16 vCPUs (AMD EPYC)."]}